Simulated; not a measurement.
{"formula": "Cs3Sb2Cl9", "space_group": "P-3m1", "property": "the band gap in LAK, TASK, mTASK or HLE17, semilocal stand-ins for a hybrid", "method": {"name": "a meta-GGA made for gaps, starting from the crystal as relaxed in r²SCAN+rVV10", "program": "VASP 6.6.1", "settings": {"functional": "LAK"}, "run_in": "LAK", "in_general": "Each meta-GGA is self-consistent on the ground state's structure and magnetic order, without spin–orbit coupling. Against measured gaps, our mean signed errors for s–p semiconductors and for insulators over 4.5 eV were: TASK +0.1 and −0.5 eV, mTASK +0.4 and +0.5, LAK −0.2 and −2.4, HLE17 −0.3 and −1.7, and r²SCAN −0.6 and −2.5. All were low for oxides with empty d shells, and TASK averaged −0.7 in oxides and fluorides. VASP gives the levels, and our own scripts find the band edges. Any check in GPAW calls Libxc through a wrapper of our own for LAK and HLE17, and makes some of its PAW files afresh."}, "structure": {"cell": {"a": 7.497, "c": 9.232}, "sites": [["Cs", "1a", 0, 0, 0], ["Cs", "2d", "1/3", "2/3", 0.3311], ["Sb", "2d", "1/3", "2/3", 0.8094], ["Cl", "3e", 0.5, 0, 0], ["Cl", "6i", 0.1714, 0.8286, 0.6611]], "relaxed_in": "r²SCAN+rVV10", "starting_structure": "a measured one from the Crystallography Open Database"}, "values": {"band_gap_in_LAK_in_eV": 2.64, "excess_of_the_least_direct_gap_over_the_band_gap_in_LAK_in_eV": 0.09}, "notes_on_the_results": {"notes": ["Band gap in LAK, by VASP, on the structure that r²SCAN+rVV10 gave: 2.64 eV, indirect, from Γ to a point near k = (0, 0.17, 0.42). The least direct gap is 2.72 eV, at Γ. Here k is in the reciprocal axes of the conventional cell.", "Band gap in r²SCAN+rVV10 itself, by our DFT code in the ground state: 2.44 eV, indirect, from Γ to a point near k = (0, 0.17, 0.42)."]}, "run_times": {"this_calculation": ["VASP, LAK ground state and band-edge search (14 atoms, 18 k-points): 4.0 min on 16 vCPUs (Intel Xeon)."]}}